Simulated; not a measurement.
{"formula": "Sc3TaO7", "space_group": "C222_1", "property": "second-order optical susceptibility", "method": {"name": "r²SCAN perturbation theory to third order, for the electrons at low frequency with the ions held", "program": "The DFT code, with our own scripts for the figures over directions", "known_error": "In our tests on 17 crystals with gaps over 1.5 eV in r²SCAN, a main entry was typically 15% from the one measured with infrared light and at worst 3 times it, in NaNO₂, and small entries were far rougher."}, "notes": ["The response has local fields but no excitons, and keeps r²SCAN's own gap, which is about 4.0 eV on its k-mesh, though a mesh can miss the band edges.", "d is half of χ⁽²⁾, in Voigt's notation with x, y and z along a, b and c. Symmetry, and Kleinman's at low frequency, gives the entries that aren't listed, and all change sign in the inverted crystal.", "A powder's d is Kurtz and Perry's root mean square over orientations, which ignores phase matching. The largest d is a size, without its sign.", "Miller's ratio is the powder's d over the cube of the mean linear susceptibility.", "The values leave out spin–orbit coupling.", "The remaining notes are on the crystal's structure and ground state.", "In a wide-gap oxide of Ti, V, Nb, Ta, Mo or W, the gap in r²SCAN is typically 0 to 15% below the measured edge of absorption, by our tests."], "caution": "Some of these results are doubtful; see the notes after them.", "values": {"powder_d_pm_per_V": 0.16, "largest_d_with_pump_and_harmonic_polarised_alike_pm_per_V": 0.22, "light_polarised_for_that_d": "at θ = 55° from z and φ = 45° from x", "d_pm_per_V": {"d14": 0.19}, "refractive_indices_for_light_polarised": {"along a": 2.177, "along b": 2.196, "along c": 2.122}, "miller_ratio_pm_per_V": 0.003}, "structure": {"cell": {"a": 7.227, "b": 10.016, "c": 7.079}, "sites": [["Sc", "4a", 0.0466, 0, 0], ["Sc", "8c", 0.2302, 0.2649, 0.2396], ["Ta", "4a", 0.5034, 0, 0], ["O", "4b", 0, 0.1453, 0.25], ["O", "4b", 0, 0.417, 0.25], ["O", "4b", 0, 0.8743, 0.25], ["O", "8c", 0.1805, 0.367, 0.943], ["O", "8c", 0.2148, 0.3749, 0.5269]], "relaxed_in": "r²SCAN", "starting_structure": "a guess, made by putting other elements into another crystal's structure, and relaxing or resizing it with learned potentials"}, "ground_state": {"method": "r²SCAN", "program": "dft", "energy_above_hull_meV_per_atom": 95, "magnetic_order": "none"}, "notes_on_the_results": {"notes": ["A vibration at Γ is imaginary, at 59i cm⁻¹, so in r²SCAN the crystal would distort, unless zero-point motion or heat holds it. The values are for the structure as it stands.", "The remaining notes are on the crystal's structure and ground state.", "Learned potentials relaxed some other structures of this formula and put them higher, and DFT didn't calculate them, so one may still be lower."]}, "run_times": {"this_property": ["r²SCAN DFPT Raman tensors and χ⁽²⁾ with their ground state (22 atoms, 3×3×3 k-mesh, 100-point k-mesh for the density and further k-points of its own for the field's response): 2.6 min on 16 vCPUs (AMD EPYC)."]}}